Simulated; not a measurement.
{"formula": "SmCoSi2", "space_group": "Cmcm", "property": "surface energy and work function", "of": {"face": "(0 0 1)", "termination": "SmCoSi2, with SmCoSi2 at 2.01 Å beneath it as cut"}, "method": {"name": "r²SCAN on a slab", "program": "our DFT code", "known_error": "In our r²SCAN tests, work functions were 0.2 eV too low on average and up to 0.7 (37 faces of 16 crystals), and five elements' mean surface energies within 21% of measurement; compounds' are untested."}, "notes": ["The slab has no spin, so any moment that Co would take up at the face is left out.", "The surface stress is rough: in our test on one face of a metal, it went from 0.8 to 1.9 N/m with the mesh and the thickness.", "The cut breaks 18.1 Sm–Si (3.05 to 3.06 Å), 12.0 Sm–Co (3.10 Å), 6.0 Co–Si (2.30 Å) and 3.0 Si–Si (2.45 Å) bonds per nm², for the two new faces together.", "The slab is bare and stoichiometric. A learned potential (PET-OMat) chose its cut and starting positions, from which r²SCAN relaxed it. A reconstruction may have been missed, and no other thickness was tried.", "The remaining notes are on the crystal's structure and ground state.", "A real form can lie above another if it is made at high pressure or temperature. DFT can also misrank two forms, as r²SCAN puts rutile above anatase, and hcp Co above bcc.", "Sm is calculated as trivalent, with its 4f electrons held in the core, so their moment and levels are left out. Its PAW file is pslibrary's, regenerated with an added f projector that was set by agreement with VASP.", "r²SCAN puts the magnetic metals Cr, Fe and Co too low in energy beside many of their compounds, so one that has been made can seem unstable, most of all where that element is among its competing phases."], "structure": {"cell": {"a": 4.096, "b": 16.216, "c": 4.013}, "sites": [["Sm", "4c", 0, 0.1077, 0.25], ["Co", "4c", 0, 0.319, 0.25], ["Si", "4c", 0, 0.4565, 0.25], ["Si", "4c", 0, 0.75, 0.25]], "relaxed_in": "r²SCAN", "starting_structure": "a calculated one from the Materials Project", "slab": {"atoms": 24, "thickness_A": 12.0, "surface_cell": {"a": 4.1, "b": 8.36, "gamma": 75.8}}}, "values": {"surface_energy_J_per_m2": 1.55, "work_function_eV": 4.0, "tensile_surface_stress_averaged_over_directions_N_per_m": 2.0, "outer_atoms_move_out_from_slab_middle_A": {"Sm": -0.06, "Co": 0.01, "Si": -0.03}}, "ground_state": {"method": "r²SCAN", "program": "our DFT code", "energy_above_hull_meV_per_atom": 15, "magnetic_order_without_4f_moments": "none"}, "notes_on_the_results": {"notes": ["The remaining notes are on the crystal's structure and ground state.", "The crystal lies 15 meV per atom above another structure of this formula, one from our own calculations in space group Pmmn."]}, "run_times": {"this_property": ["The learned potential PET-OMat, first guess at the structure, which DFT may not use (8 atoms): 10 s on 4 vCPUs (AMD EPYC).", "The learned potential PET-OMat, screening and relaxations of candidate slabs, 4 runs (at most 112 atoms): from 20 s (1 face) to 2.8 min (13 faces) on 16 vCPUs, summing to 4.3 min.", "Our DFT code, r²SCAN relaxation in a fixed cell, 3 runs (cell with vacuum): from 19 s (16 atoms, 81 k-points, 6 steps) to 40 s (24 atoms, 45 k-points, 4 steps) on 16 vCPUs (Intel Xeon), summing to 90 s.", "Our DFT code, r²SCAN single point, 6 runs: from 19 s (8 atoms, 1,568 k-points) to 49 s (16 atoms, 196 k-points, cell with vacuum) on 16 vCPUs, summing to 3.5 min.", "Together these used 2.5 vCPU-hours.", "These runs were for 3 cuts of its faces together."]}}